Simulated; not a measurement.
{"formula": "AgSb", "space_group": "C2/m", "property": "electric field gradients and quadrupole couplings", "method": {"name": "r²SCAN", "program": "dft", "known_error": "In our tests on 74 crystals, 83 quadrupole couplings of various elements lay typically 10% from the measured ones, and within 25% four times in five, though small ones can be far off."}, "notes": ["The gradients are for atoms at rest. Vzz is the tensor's principal value of largest size. A coupling is the size of eQVzz/h, for the isotope's tabulated quadrupole moment Q (Stone, IAEA, INDC(NDS)-0833, 2021).", "Spin–orbit coupling is left out, which can move the gradients at and beside Sb. In our tests it moved some heavy elements' by next to nothing, and Bi's in Bi₂Se₃ by over half."], "caution": "Some of these results are doubtful; see the notes after them.", "values": {"sites": {"Ag": {"Vzz_1e21_V_per_m2": 5.11, "asymmetry": 0.72}, "Sb": {"Vzz_1e21_V_per_m2": -13.3, "asymmetry": 0.23, "Vzz_axis": "along c", "isotope": "121Sb", "quadrupole_coupling_size_MHz": 175, "highest_NQR_line_MHz": 51.9}}}, "structure": {"cell": {"a": 13.173, "b": 3.266, "c": 4.656, "beta": 103.4}, "sites": [["Ag", "4i", 0.1638, 0, 0.0642], ["Sb", "4i", 0.3874, 0, 0.4696]], "relaxed_in": "r²SCAN", "starting_structure": "a calculated one from the Alexandria database"}, "ground_state": {"method": "r²SCAN", "program": "dft", "energy_above_hull_meV_per_atom": 111, "magnetic_order": "none"}, "notes_on_the_results": {"notes": ["By Löwdin's projections, Sb's p orbital along the axis of Vzz holds 1.37 electrons, and the two across it 1.09 each on average. These counts move charge from anions to cations, so they compare only between sites with like neighbours, and to about 0.03 electron. In our tests such counts followed large changes of a gradient, but not always those of about 10%.", "At Ag, a coarser mesh of k-points may change the gradient by up to a quarter, or by 0.04 × 10²¹ V/m² where it is small."]}, "run_times": {"this_property": ["r²SCAN single point with electric field gradients, 2 runs (4 atoms): 23 s (4,200 k-points) and 63 s (11,172 k-points) on 16 vCPUs (Intel Xeon).", "r²SCAN single point (4 atoms, 2,304 k-points): 24 s on 16 vCPUs (Intel Xeon).", "Together these used 29 vCPU-minutes."]}}